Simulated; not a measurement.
{"formula": "MnN2O2", "space_group": "P2_1/m", "property": "band gap", "method": {"name": "HSE06, without phonons or spin–orbit coupling", "program": "dft", "known_error": "In our tests on 44 magnetic insulators of 3d metals, HSE06 missed the measured gap, mostly an edge of absorption, by 0.7 eV on average, and was usually too wide."}, "notes": ["Whether the gap is direct is judged in the zone of the magnetic cell, which is twice as large as the crystal's primitive cell and folds its bands.", "Excitations within a partly filled d shell can absorb light far below this gap.", "The remaining notes are on the crystal's structure and ground state.", "r²SCAN+rVV10 can choose the wrong magnetic order, or give one to a crystal that really has none."], "caution": "The crystal's structure or ground state is in some doubt; see the notes after the results.", "structure": {"cell": {"a": 4.908, "b": 2.889, "c": 10.897, "beta": 91.15}, "sites": [["Mn", "2e", 0.2502, 0.25, 0.0006], ["N", "2e", 0.2474, 0.25, 0.4358], ["N", "2e", 0.2506, 0.25, 0.3356], ["O", "2e", 0.5895, 0.25, 0.0864], ["O", "2e", 0.913, 0.25, 0.9133]], "relaxed_in": "r²SCAN+rVV10", "starting_structure": "a calculated one from the Alexandria database"}, "values": {"band_gap_eV": 3.9, "gap_type": "indirect", "least_direct_gap_eV": 4.0}, "ground_state": {"method": "r²SCAN+rVV10", "program": "dft", "energy_above_hull_meV_per_atom": 96, "band_gap_eV": 2.41, "magnetic_order": "antiferromagnetic", "kind_of_order_is_decided_in_this_method": false}, "notes_on_the_results": {"notes": ["The remaining notes are on the crystal's structure and ground state.", "The crystal's relaxation began in space group C2/m with 5 atoms in the primitive cell, and didn't keep that symmetry.", "The magnetic order is undecided, since the lowest states are too close to rank with confidence.", "The gap depends on the order: in r²SCAN+rVV10 and on the same k-points, another state, with a net moment of 3.0 μB per formula unit, has a gap that is 0.35 eV narrower."]}, "run_times": {"this_property": ["HSE06 single point with band energies, 2 runs (20 atoms, 24 k-points, spin-polarised): 27 s (bands at 1 k-point) and 46 s (bands at 8 k-points) on 16 vCPUs (AMD EPYC)."]}}